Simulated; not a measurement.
{"material": "amorphous SiO₂/largely crystalline HfO₂ with an oxide layer of 50% Hg and 50% Yb", "family": "dipole layers between amorphous silica and largely crystalline hafnia", "design": {"dopant": "Yb", "codopant": "Hg", "share": 50}, "added_cations_1e14_per_cm2": {"Hg": 3.63, "Yb": 3.63}, "method": "Learned potentials made this structure. NEP89 quenched the two films, and PET-MAD relaxed them, and then, with every mass set to 25 u, melted the middle of the stack at 5000 K, held it at 3200 K for 4.5 ps, cooled it to 1400 K in 9 ps and then to 100 K, and relaxed it. r²SCAN in VASP at 420 eV (PAW, Γ point, dipole correction) then relaxed it for up to 12 steps, towards 0.12 eV/Å. Atoms tagged 0 stayed where the potentials put them, and those tagged 2 moved as one body. A threshold shift is the vacuum step of a blank, which is the same stack with a layer of HfO₂, less this stack's. The learned potential is poor for open 4f shells, so it melted Lu in place of Yb, and only the DFT relaxation tells the two apart. There Yb is trivalent, with its 4f electrons held in the core, so their levels are left out of the gap. Our DFT code has no PAW file of Eu, Gd or Yb with 4f in the core, so VASP calculated these cells. The undoped ones are our DFT code's.", "check_against_measurements": "This method missed its check: for six elements, differences between mean shifts were 0.32 V off, where 0.25 was allowed and predicting no change gives 0.44. That supports a large change's direction, and not its size. The other quantities are unchecked. No measured shift was compared for Hg. No measured shift was compared for Yb.", "limits": "There is no silicon channel, gate metal or fixed charge, and the layer was put at the interface by hand. The potentials have no explicit long-range electrostatics. PET-MAD's energies favour large dipoles more than r²SCAN's do, so it probably exaggerates differences between layers. The slab's free faces can set its gap. The melt's height is fixed by an assumed volume for each oxide, which the added thickness mostly repeats.", "note": "This is one small glass. Its step scatters from glass to glass by 0.6 to 1.2 V, depending on the layer, so only the mean of many is a prediction. A state's shares are of its weight inside VASP's PAW spheres, and another division would give other shares.", "zero_of_the_shifts": "The blank only adds HfO₂ to HfO₂, which should shift nothing, yet its vacuum step lies 0.26 ± 0.05 V from that of the stack with no layer, for an unknown cause. So the zero of these shifts is unsure by about that much, and those from the blank were mostly more negative than the measured ones.", "left_out_of_the_mean_because": "the gap was under 0.2 eV", "r2SCAN": {"vacuum_step_hafnia_less_silica_eV": -1.301, "slab_gap_eV": 0.029, "highest_filled_state_shares": {"O": 0.84, "Si": 0.0, "Hf": 0.05, "Yb": 0.03, "Hg": 0.08}, "lowest_empty_state_shares": {"O": 0.87, "Si": 0.0, "Hf": 0.04, "Yb": 0.03, "Hg": 0.06}, "threshold_shift_V": -0.376, "largest_force_left_eV_per_angstrom": 0.358, "dopants": {"Hg": {"effective_coordination_number": 3.63, "oxygen_bond_angstrom": 2.39, "share_of_its_oxygens_on_Si": 0.43, "share_of_its_oxygens_on_Hf": 0.57}, "Yb": {"effective_coordination_number": 5.75, "oxygen_bond_angstrom": 2.218, "share_of_its_oxygens_on_Si": 0.28, "share_of_its_oxygens_on_Hf": 0.61}}, "Si_O_Si_bridges": 42, "oxygens_on_one_Si": 12, "O_O_bonds": 0}, "structure_from_the_learned_potentials": {"cell_angstrom": [10.5, 10.5, 29.0], "elements": "O O O O Si O O Si Si Si O O Si O O O O Si Si O O O O O Si Si O Si O O O O O Si Si Si O Si Si Si Si O O O O O O Si O O O O O O O O O O Si Si Si O O Si O O Si O O O Si O O O Hf O O Hf O O O Hf O O Hf O Hf Hf O O O O Hf Hf Hf O O O Hf Hf O O O O O O O Hf Hf Hf Hf O O Hf Hf O O O O Hf O O Hf Hf O Hf O Hf O O O Hf O O O O O O Hf O O O O O Yb Yb O O O O O O O Hg Hg O O Yb Hg O Yb Hg", "tags": "010010111110011101101110100110101000000001110010011010100001000001101110212112121222212221121112211222222211111112221111121121121212121222221211111111111111111111", "positions_angstrom": [[6.782, 2.084, 7.645], [2.778, 8.89, 14.819], [2.41, 1.189, 8.443], [6.141, 0.869, 5.406], [0.253, 3.17, 16.606], [6.708, 7.78, 6.674], [6.035, 7.157, 12.225], [10.376, 2.015, 11.159], [9.807, 4.994, 9.855], [6.905, 8.521, 12.084], [3.989, 5.816, 12.962], [4.824, 8.987, 5.527], [7.979, 6.825, 7.092], [5.602, 1.811, 12.371], [4.713, 5.956, 10.271], [10.173, 6.512, 10.479], [10.348, 5.186, 8.327], [2.431, 0.515, 9.922], [8.642, 7.019, 9.971], [9.706, 1.882, 8.048], [1.346, 1.408, 10.8], [7.663, 8.904, 13.402], [8.195, 5.394, 9.935], [5.014, 4.557, 7.843], [5.32, 0.685, 11.26], [10.426, 5.354, 6.712], [1.465, 5.712, 6.26], [10.227, 1.233, 14.265], [2.054, 9.463, 9.539], [2.702, 5.34, 8.538], [10.227, 3.584, 10.597], [10.083, 3.88, 6.156], [0.782, 0.005, 14.123], [9.359, 0.531, 8.882], [7.016, 2.098, 6.033], [4.957, 0.007, 6.134], [5.346, 5.989, 5.584], [6.513, 0.741, 8.502], [1.21, 9.049, 8.166], [5.143, 7.518, 6.194], [9.977, 2.309, 6.502], [7.956, 8.138, 10.865], [10.111, 1.921, 12.762], [9.392, 3.929, 16.253], [9.336, 6.486, 6.217], [7.905, 10.429, 8.521], [3.756, 0.541, 10.82], [2.366, 6.455, 7.411], [0.948, 1.643, 6.167], [5.896, 9.719, 11.609], [6.097, 1.211, 9.95], [7.331, 5.355, 7.281], [1.129, 4.216, 17.474], [8.602, 1.874, 5.693], [3.858, 3.504, 9.933], [1.222, 7.476, 7.956], [6.362, 3.542, 5.632], [3.753, 7.246, 7.057], [2.174, 0.802, 6.847], [5.198, 5.847, 11.854], [5.979, 4.816, 6.562], [10.334, 9.829, 8.441], [5.356, 10.391, 7.731], [4.13, 4.898, 9.159], [1.809, 9.721, 6.818], [6.003, 4.45, 12.047], [6.134, 3.186, 13.079], [3.577, 0.885, 6.026], [9.342, 1.017, 10.423], [7.551, 3.093, 13.772], [2.32, 10.412, 14.698], [8.545, 7.534, 8.412], [7.614, 5.6, 21.768], [9.44, 1.731, 19.983], [2.362, 6.719, 22.064], [9.335, 4.191, 19.309], [0.599, 9.84, 17.978], [9.364, 1.468, 22.066], [5.844, 4.312, 19.725], [7.612, 8.126, 21.576], [9.396, 7.608, 15.656], [4.112, 4.135, 23.164], [4.104, 2.879, 21.581], [5.863, 8.092, 23.527], [2.362, 1.47, 22.066], [7.843, 1.711, 17.886], [5.865, 6.718, 22.059], [4.112, 9.384, 23.162], [2.365, 5.285, 23.594], [9.378, 7.044, 19.961], [5.958, 9.44, 19.525], [0.61, 8.126, 21.578], [7.678, 8.268, 19.429], [3.941, 2.027, 15.622], [4.139, 3.119, 19.407], [5.866, 5.284, 23.588], [0.611, 2.876, 21.583], [7.386, 6.982, 17.901], [4.032, 5.218, 14.888], [5.864, 1.468, 22.064], [9.364, 2.84, 23.536], [2.36, 8.092, 23.534], [5.863, 0.032, 23.591], [2.364, 0.034, 23.592], [4.112, 0.353, 21.772], [7.612, 2.876, 21.58], [5.841, 6.947, 19.943], [0.554, 3.23, 19.511], [7.531, 3.148, 19.337], [2.383, 0.37, 18.262], [4.192, 8.423, 19.532], [2.85, 3.69, 15.461], [4.089, 4.52, 17.862], [0.613, 9.381, 23.163], [7.614, 9.38, 23.161], [9.364, 0.031, 23.593], [3.978, 9.658, 17.801], [5.392, 6.157, 15.928], [3.36, 0.939, 13.996], [9.399, 0.398, 18.429], [2.385, 6.94, 19.944], [7.614, 0.351, 21.774], [2.43, 5.748, 18.212], [5.817, 5.689, 18.136], [9.362, 8.089, 23.53], [0.584, 8.284, 19.482], [2.263, 1.713, 19.85], [7.615, 4.134, 23.161], [2.388, 9.458, 19.752], [9.362, 5.283, 23.59], [2.683, 6.383, 15.902], [0.614, 4.132, 23.167], [7.996, 9.635, 17.746], [5.862, 2.843, 23.532], [5.061, 3.47, 14.323], [0.614, 0.349, 21.773], [0.615, 5.598, 21.774], [2.362, 2.843, 23.538], [9.365, 6.717, 22.061], [4.104, 8.128, 21.578], [5.829, 1.777, 19.812], [4.112, 5.602, 21.773], [9.374, 9.517, 19.866], [6.042, 9.308, 16.059], [7.538, 2.795, 15.866], [8.026, 9.204, 15.406], [0.522, 2.43, 15.139], [5.816, 1.562, 16.013], [4.111, 7.08, 18.024], [0.777, 6.953, 17.967], [0.301, 1.964, 17.747], [3.895, 1.839, 17.812], [2.37, 0.641, 16.183], [1.314, 3.951, 13.622], [2.615, 3.871, 11.482], [7.014, 4.15, 17.527], [2.312, 4.29, 19.706], [4.344, 8.17, 16.127], [0.861, 7.324, 15.45], [8.937, 0.82, 15.128], [5.993, 0.282, 17.778], [9.232, 5.912, 17.394]]}, "structure_after_r2SCAN": {"cell_angstrom": [10.5, 10.5, 29.0], "elements": "O O O O Si O O Si Si Si O O Si O O O O Si Si O O O O O Si Si O Si O O O O O Si Si Si O Si Si Si Si O O O O O O Si O O O O O O O O O O Si Si Si O O Si O O Si O O O Si O O O Hf O O Hf O O O Hf O O Hf O Hf Hf O O O O Hf Hf Hf O O O Hf Hf O O O O O O O Hf Hf Hf Hf O O Hf Hf O O O O Hf O O Hf Hf O Hf O Hf O O O Hf O O O O O O Hf O O O O O Yb Yb O O O O O O O Hg Hg O O Yb Hg O Yb Hg", "tags": "010010111110011101101110100110101000000001110010011010100001000001101110212112121222212221121112211222222211111112221111121121121212121222221211111111111111111111", "positions_angstrom": [[6.782, 2.084, 7.645], [2.75, 8.972, 14.701], [2.41, 1.189, 8.443], [6.141, 0.869, 5.406], [0.322, 3.292, 16.45], [6.708, 7.78, 6.674], [6.004, 7.185, 12.216], [10.382, 2.039, 11.122], [9.791, 5.009, 9.836], [6.885, 8.54, 12.058], [3.936, 5.791, 12.846], [4.824, 8.987, 5.527], [7.979, 6.825, 7.092], [5.6, 1.847, 12.357], [4.747, 6.009, 10.2], [10.165, 6.523, 10.476], [10.348, 5.186, 8.327], [2.43, 0.522, 9.921], [8.641, 7.033, 9.966], [9.706, 1.882, 8.048], [1.358, 1.44, 10.79], [7.65, 8.932, 13.388], [8.182, 5.411, 9.941], [5.014, 4.557, 7.843], [5.31, 0.713, 11.252], [10.426, 5.354, 6.712], [1.465, 5.712, 6.26], [10.25, 1.351, 14.204], [2.054, 9.468, 9.542], [2.702, 5.34, 8.538], [10.232, 3.608, 10.569], [10.083, 3.88, 6.156], [0.741, 0.065, 14.061], [9.359, 0.531, 8.882], [7.016, 2.098, 6.033], [4.957, 0.007, 6.134], [5.346, 5.989, 5.584], [6.513, 0.741, 8.502], [1.21, 9.049, 8.166], [5.143, 7.518, 6.194], [9.977, 2.309, 6.502], [7.947, 8.147, 10.867], [10.097, 2.004, 12.712], [9.453, 4.068, 16.055], [9.336, 6.486, 6.217], [7.905, 10.429, 8.521], [3.756, 0.55, 10.818], [2.366, 6.455, 7.411], [0.948, 1.643, 6.167], [5.889, 9.749, 11.626], [6.098, 1.22, 9.949], [7.331, 5.355, 7.281], [1.142, 4.352, 17.366], [8.602, 1.874, 5.693], [3.813, 3.566, 10.047], [1.222, 7.476, 7.956], [6.362, 3.542, 5.632], [3.753, 7.246, 7.057], [2.174, 0.802, 6.847], [5.19, 5.876, 11.777], [5.979, 4.816, 6.562], [10.334, 9.829, 8.441], [5.356, 10.391, 7.731], [4.13, 4.898, 9.159], [1.809, 9.721, 6.818], [6.012, 4.491, 11.968], [6.144, 3.238, 13.003], [3.577, 0.885, 6.026], [9.35, 1.018, 10.421], [7.578, 3.151, 13.674], [2.29, 10.502, 14.589], [8.545, 7.534, 8.412], [7.591, 5.768, 21.633], [9.409, 1.893, 19.852], [2.339, 6.887, 21.93], [9.325, 4.338, 19.153], [0.581, 9.993, 17.875], [9.341, 1.635, 21.931], [5.842, 4.442, 19.584], [7.589, 8.294, 21.441], [9.341, 7.622, 15.513], [4.089, 4.303, 23.03], [4.081, 3.047, 21.447], [5.84, 8.26, 23.393], [2.339, 1.638, 21.931], [7.826, 1.852, 17.794], [5.841, 6.886, 21.925], [4.089, 9.552, 23.028], [2.342, 5.453, 23.46], [9.344, 7.207, 19.801], [5.924, 9.538, 19.437], [0.586, 8.293, 21.444], [7.67, 8.428, 19.307], [3.914, 2.118, 15.487], [4.074, 3.256, 19.286], [5.843, 5.452, 23.453], [0.588, 3.044, 21.449], [7.363, 7.142, 17.748], [3.985, 5.249, 14.795], [5.841, 1.636, 21.93], [9.34, 3.008, 23.401], [2.337, 8.26, 23.399], [5.84, 0.2, 23.456], [2.341, 0.202, 23.457], [4.089, 0.521, 21.638], [7.589, 3.044, 21.446], [5.834, 7.062, 19.781], [0.564, 3.374, 19.388], [7.554, 3.272, 19.241], [2.376, 0.51, 18.137], [4.118, 8.552, 19.41], [2.861, 3.766, 15.376], [4.061, 4.656, 17.786], [0.59, 9.549, 23.028], [7.59, 9.548, 23.026], [9.341, 0.198, 23.458], [3.965, 9.781, 17.695], [5.33, 6.234, 15.841], [3.329, 1.029, 13.885], [9.389, 0.55, 18.313], [2.367, 7.117, 19.814], [7.59, 0.519, 21.639], [2.398, 5.89, 18.105], [5.782, 5.816, 17.987], [9.339, 8.257, 23.396], [0.594, 8.45, 19.348], [2.241, 1.886, 19.708], [7.592, 4.302, 23.026], [2.364, 9.627, 19.633], [9.339, 5.451, 23.455], [2.67, 6.494, 15.797], [0.59, 4.3, 23.033], [7.976, 9.782, 17.647], [5.839, 3.011, 23.398], [5.088, 3.562, 14.254], [0.59, 0.517, 21.638], [0.592, 5.766, 21.64], [2.339, 3.011, 23.403], [9.342, 6.885, 21.926], [4.081, 8.296, 21.444], [5.804, 1.933, 19.682], [4.089, 5.77, 21.638], [9.356, 9.66, 19.746], [6.04, 9.391, 15.98], [7.57, 2.865, 15.763], [8.051, 9.341, 15.362], [0.586, 2.511, 15.033], [5.813, 1.659, 15.924], [4.077, 7.2, 17.917], [0.76, 7.107, 17.841], [0.281, 2.114, 17.635], [3.887, 1.961, 17.698], [2.369, 0.716, 16.081], [0.759, 4.654, 13.48], [2.497, 4.031, 11.574], [7.039, 4.295, 17.405], [2.281, 4.458, 19.606], [4.292, 8.261, 16.022], [0.84, 7.38, 15.282], [8.943, 0.945, 15.084], [5.949, 0.434, 17.697], [9.151, 5.993, 17.256]]}, "run_times": ["melt and quench of 2 cells with the learned potential PET-MAD, 64 runs (162 atoms): 2,066 to 5,110 s each on 4 vCPUs (AMD EPYC, Intel Xeon).", "r²SCAN relaxation in VASP, 114 runs (162 atoms): 1,235 to 19,064 s each on 16 vCPUs (AMD EPYC, Intel Xeon).", "HSE06 single point in VASP, 3 runs (162 atoms): 1,603 to 1,974 s each on 16 vCPUs (AMD EPYC)."]}